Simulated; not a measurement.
{"title": "HF breaking the Si–O back bond of (*O)₃Si(OH), with a second HF as the proton's relay, on α-quartz SiO₂(10-10) with 7.6 vicinal silanols per nm²", "sort": "cleavage of a back bond", "process": "chemical etching, by neutral molecules or atoms in a vacuum, with no ions, light or solvent", "equation": "(*O)₃Si(OH) + HF(g) + HF(g) → (*O)₂SiF(OH) + *OH + HF(g)", "notation": "A star marks an atom that is bound to the rest of the solid, a dot a dangling bond, and (g) one molecule or atom in the gas.", "surface": "α-quartz SiO₂(10-10) with 7.6 vicinal silanols per nm².", "molecules": ["HF, hydrogen fluoride"], "series": [{"series": "A molecule breaks one of a surface atom's bonds (the etchant: HF; the surface: α-quartz SiO₂(10-10) with 7.6 vicinal silanols per nm²; the site: 1; the bond: to *O (a back bond); the atom's end groups: (OH); the atom's bonds to the solid: 3)", "what_changes": "the proton's relay", "here": "HF"}, {"series": "A molecule breaks one of a surface atom's bonds (the etchant: HF; the proton's relay: HF; the surface: α-quartz SiO₂(10-10) with 7.6 vicinal silanols per nm²; the site: 1; the bond: to *O (a back bond); the atom's bonds to the solid: 3)", "what_changes": "the atom's end groups", "here": "(OH)"}, {"series": "A molecule breaks one of a surface atom's bonds (the etchant: HF; the proton's relay: HF; the atom's end groups: (OH); the atom's bonds to the solid: 3; the kind of bond: one to the solid)", "what_changes": "the surface and its site, and where an atom has unlike bonds the one that breaks", "here": "α-quartz SiO₂(10-10) with 7.6 vicinal silanols per nm²; site 1; (*O)₃Si(OH); bond to *O (a back bond)"}], "method": {"slab": "The slab was cut from the bulk crystal, with six planes of Si. Its lowest layers are held at the bulk's places, and their cut bonds are capped with OH. Its top was annealed with the learned potential PET-MAD-S 1.6, and r²SCAN+rVV10 then chose among several forms. For this record DFT relaxed all but the 50 held atoms of the slab's 120 (Si₃₀H₂₀O₇₀), in a periodic cell of 11.12 by 11.80 Å at 85° (1.31 nm²) that is 25 Å high. The cell's sides and the held atoms' places were set beforehand, with our DFT code, another plane-wave PAW code.", "dft": "Plane-wave PAW DFT in VASP 6.6.1, with a cutoff of 500 eV, the Γ point alone, Gaussian smearing of 0.01 eV and a dipole correction. Each gas is one molecule in a box, at the same cutoff. The PAW datasets are VASP's F_GW_new, H_GW, O_GW_new and Si, whose projectors are applied in real space on slabs. Structures were converged on r²SCAN+rVV10's own forces, to 0.03 eV/Å unless a doubt says otherwise, by our optimiser, in which a learned potential only chooses the next point. Each energy is then a single point from a fresh start, with its total moment held at a whole number. Where a closed shell on a slab had orbitals that polarise easily, or a narrow gap, a start with opposed moments was tried too, and a triplet if that won, if the gap was narrow or, in r²SCAN+rVV10, if one atom had filled and empty levels close together. A molecule with a small gap was tried at other total moments. Other methods began from r²SCAN+rVV10's moments, and on a slab kept an open shell's total. The lowest state is given, and that search can miss a lower one. The values in HSE06-D3(BJ), rev-vdW-DF2 and RPBE are such single points on r²SCAN+rVV10's structures, and not those methods' own minima or saddles. RPBE has no dispersion term, so can put a state that dispersion binds, as it does a large adsorbed molecule, far too high. Short launches in RPBE start each run, seed its spins, and print the charges of r²SCAN+rVV10's orbitals, which they then hold still. Their energies and forces, of which VASP can warn, aren't used. HSE06's exact exchange is on VASP's coarser grid (PRECFOCK = Fast), which by an estimate puts about 1% of such cases off by 0.02 to 0.05 eV, or over 10% of a small value.", "search": "Paths were searched with the potential PET-MAD (PET-MAD-S 1.6, learned from r²SCAN without spin), with D3(BJ) added. From 3 choices of reacting atoms it relaxed 169 poses with the bonds half made, tried to climb from 25 of them to saddles, and drove the bonds from 16 other starts, and found 12 paths, repeats included. 3 of the lowest paths were then tried in DFT. The record gives one that runs downhill from the gas if there is one, and otherwise the lowest, preferring those without side reactions. Each saddle has a negative curvature in DFT, and was followed down on both sides. A lower path, or another reaction altogether, may exist. Any barrier between the gas and the path's start wasn't searched for in DFT. Beside those counts, a second search from 34 new starts, with another learned potential, offered DFT no further path. The lowest product was also sought by a second search, from new starts. Adsorbed forms were then sought again, by 236 relaxations on PET-MAD, this time also keeping those in which a proton passes to a base. DFT relaxed none of the new forms.", "clusters": "A value “on a cluster” is the slab's in HSE06-D3(BJ), plus the named method's less HSE06-D3(BJ)'s on H8F2O4Si2, which is cut from each structure around the reacting atoms, with H on its 5 cut bonds. A gas is its own cluster. Those runs are PySCF's, all-electron and scalar-relativistic (X2C), with density fitting and no counterpoise correction. The functionals are in x2c-TZVPPall with added diffuse functions, and the VV10 and rVV10 terms are evaluated on densities that were converged without them. CCSD(T) is on restricted Hartree–Fock orbitals in x2c-TZVPPall, with a frozen core, and without the empty natural orbitals that MP2 and HSE06 hardly fill. MP2 adds those orbitals and the step to x2c-QZVPPall with diffuse functions, without extrapolating. Whatever the cluster leaves out, such as most of a molecule's binding by dispersion, stays the hybrid's. As a test of the cut, the change from r²SCAN+rVV10 to HSE06-D3(BJ) in the barrier differs by 0.07 eV between cluster and slab, or 4% of that value. In six steps of deposition, ωB97M-V's values on a cluster lay a mean 0.07 eV (6%) from its values on the whole slab in our DFT code, mostly binding more, and 0.19 eV (25%) for one adsorption.", "zero_point_terms": "They are harmonic, from the vibrations of 11 atoms at and around the reacting bonds, with all the others held. DFT's are from central differences of 0.03 Å, which soften the turning of an X–H, so that a free H₂'s or HF's reads up to about 200i cm⁻¹. "}, "known_errors": ["Where 17 saddles from the same search were set against experiments, mostly for small molecules on silicon and metals, r²SCAN+rVV10's energy from the gas was off by 0.38 eV on average (70% of their mean size), and too low in 16. Against seven measured activation energies of eliminations from silanes, halodisilanes and germanes in the gas, r²SCAN+rVV10 with zero-point terms was off by 0.18 eV on average (8%), and missed our mark on the changes between like reactions (0.28 eV off, or about 100% of their mean size). On those molecules ωB97M-V (7%) and CCSD(T) (5%) met our marks. The highest step of one atom's removal didn't predict the measured activation energies of eight whole etches of Si and SiO₂, and missed our mark. Three of those, all by halogens or their atoms, had a stage for which no path to a stable product was found, and the other five were off by 0.8 eV on average (about 80%). These checks, and any counts of repeated searches, are from calculations in our DFT code, another code. The quickest 26 of 28 steps that were searched afresh in both codes had the same sort of outcome, though in one a search found only a part of the path. Their r²SCAN+rVV10 barriers and other energies differed by a mean 0.018 eV (under 2%), and by at most 0.05 eV but for two reaction energies (0.13 and 0.28 eV), whose searches probably found different products. The other 2 weren't compared.", "In a random 44 steps with a whole barrier, a harder search from another seed moved that by a mean 0.04 eV (3%), and lowered no highest saddle by over 0.05 eV, but in two it found only a barrier 0.3 or 0.5 eV (5 or 48%) higher. Of eight with a partial or stray path, it lowered one by 1.05 eV (75% of those barriers' mean). Of 11 with no barrier, it gave a saddle in one. ", "Energies are electronic ones, extrapolated to no smearing, with no zero-point, thermal or entropy terms and no spin–orbit coupling. They hold for this slab and coverage, and the slab's size wasn't varied for this case.", "A lower adsorbed form may still lie nearby. "], "reacting_bonds": {"mechanism_searched": "The reacting Si atom gains F, and the O atom from which it parts gains H. The proton goes by way of a second HF, which takes it and gives up one of its own.", "site_and_mechanism": "by a relay", "bonds_to_form": ["Si71–F121", "F123–H122", "O77–H124"], "bonds_to_break": ["F121–H122", "F123–H124", "Si71–O77"]}, "outcome": "Two saddles were found on the path. The step's largest rise is from the adsorbed complex to the products apart.", "values": [{"quantity": "barrier", "definition": "The energy of saddle 1 less that of the adsorbed complex. It's the path's largest rise from a minimum to a later saddle. The path itself starts 0.39 eV above the latter, and no barrier between those two was calculated. Each method takes its own largest such value, among the sound states that it calculated, so in rev-vdW-DF2 and RPBE it's from the adsorbed complex to saddle 2.", "eV": {"r²SCAN+rVV10": 1.73, "CCSD(T) on a cluster": 2.12, "HSE06-D3(BJ)": 2.0, "rev-vdW-DF2": 1.81, "RPBE": 2.42, "ωB97M-V on a cluster": 1.97}, "agreement": "The slab's 3 methods with dispersion span 0.27 eV, or 16% of r²SCAN+rVV10's value.", "zero_point_term_to_add_eV": {"r²SCAN+rVV10": -0.04}}, {"quantity": "saddle's energy from the gas", "definition": "The energy of saddle 1 less that of the reactants apart. It's negative where the saddle lies below the gas's level. Each method takes its own largest such value, among the sound states that it calculated, so in rev-vdW-DF2 and RPBE it's from the reactants apart to saddle 2.", "eV": {"r²SCAN+rVV10": 0.55, "CCSD(T) on a cluster": 1.07, "HSE06-D3(BJ)": 0.89, "rev-vdW-DF2": 0.71, "RPBE": 1.75, "ωB97M-V on a cluster": 0.87}, "agreement": "The slab's 3 methods with dispersion agree on the sign, and span 0.34 eV, or 62% of r²SCAN+rVV10's value. RPBE, without dispersion, has the same sign as r²SCAN+rVV10.", "zero_point_term_to_add_eV": {"r²SCAN+rVV10": 0.12}}, {"quantity": "reverse barrier", "definition": "The energy of saddle 1 less that of intermediate 2. It's the largest such rise on the way back from the path's end.", "eV": {"r²SCAN+rVV10": 0.28, "CCSD(T) on a cluster": 0.42, "HSE06-D3(BJ)": 0.37, "rev-vdW-DF2": 0.23, "RPBE": 0.15, "ωB97M-V on a cluster": 0.37}, "agreement": "The slab's 3 methods with dispersion span 0.14 eV, or 50% of r²SCAN+rVV10's value.", "zero_point_term_to_add_eV": {"r²SCAN+rVV10": -0.06}}, {"quantity": "largest rise", "definition": "Each method's own largest rise from one state to a later one, between the reactants and the products, among the states that it calculated. In r²SCAN+rVV10 it's from the adsorbed complex to the products apart. In r²SCAN+rVV10 its surface after the step lies 1.78 eV above the lowest product found, so a better way to the gas may need up to that much less.", "eV": {"r²SCAN+rVV10": 2.5, "CCSD(T) on a cluster": 2.63, "HSE06-D3(BJ)": 2.66, "rev-vdW-DF2": 2.56, "RPBE": 2.81, "ωB97M-V on a cluster": 2.61}, "agreement": "The slab's 3 methods with dispersion span 0.16 eV, or 6% of r²SCAN+rVV10's value.", "zero_point_term_to_add_eV": {"r²SCAN+rVV10": -0.06}}, {"quantity": "adsorption energy", "definition": "The energy of the adsorbed complex less that of the reactants apart. It's negative where the gas binds, before it reacts. Only places near the reacting sites were searched.", "eV": {"r²SCAN+rVV10": -1.18, "CCSD(T) on a cluster": -1.05, "HSE06-D3(BJ)": -1.11, "rev-vdW-DF2": -1.1, "RPBE": -0.66, "ωB97M-V on a cluster": -1.1}, "agreement": "The slab's 3 methods with dispersion agree on the sign, and span 0.08 eV, or 7% of r²SCAN+rVV10's value. RPBE, without dispersion, has the same sign as r²SCAN+rVV10.", "zero_point_term_to_add_eV": {"r²SCAN+rVV10": 0.16}}, {"quantity": "reaction energy", "definition": "The energy of the products apart less that of the reactants apart. It's negative where the step releases energy. The surface after was relaxed from this path's end, and may not be in its lowest form.", "eV": {"r²SCAN+rVV10": 1.32, "CCSD(T) on a cluster": 1.58, "HSE06-D3(BJ)": 1.55, "rev-vdW-DF2": 1.46, "RPBE": 2.15, "ωB97M-V on a cluster": 1.51}, "agreement": "The slab's 3 methods with dispersion agree on the sign, and span 0.23 eV, or 17% of r²SCAN+rVV10's value. RPBE, without dispersion, has the same sign as r²SCAN+rVV10.", "zero_point_term_to_add_eV": {"r²SCAN+rVV10": 0.11}}, {"quantity": "reaction energy to the lowest product found", "definition": "The same equation's energy, to the lowest product of a separate search over sites and conformers, which a learned potential proposed and DFT relaxed. No path to that product was calculated. This case's series take this value. Its route or site: by a relay. In it O56 is bonded to H124 and Si46; Si71 is bonded to F121, O111, O77 and O65; F121 is bonded to Si71; H124 is bonded to O56.", "eV": {"r²SCAN+rVV10": -0.46, "HSE06-D3(BJ)": -0.31, "rev-vdW-DF2": -0.36, "RPBE": -0.11}, "agreement": "The slab's 3 methods with dispersion agree on the sign, and span 0.15 eV, or 33% of r²SCAN+rVV10's value. RPBE, without dispersion, has the same sign as r²SCAN+rVV10."}, {"quantity": "reaction energy before anything leaves", "definition": "The energy of the path's end less that of the reactants apart.", "eV": {"r²SCAN+rVV10": 0.51, "CCSD(T) on a cluster": 0.91, "HSE06-D3(BJ)": 0.84, "rev-vdW-DF2": 0.7, "RPBE": 1.69, "ωB97M-V on a cluster": 0.8}, "agreement": "The slab's 3 methods with dispersion agree on the sign, and span 0.33 eV, or 65% of r²SCAN+rVV10's value. RPBE, without dispersion, has the same sign as r²SCAN+rVV10.", "zero_point_term_to_add_eV": {"r²SCAN+rVV10": 0.19}}, {"quantity": "desorption energy of what leaves", "definition": "The energy of the products apart less that of the path's end. It includes the surface's relaxation afterwards, and no barrier to it was searched for. In r²SCAN+rVV10 its surface after the step lies 1.78 eV above the lowest product found, so a better way to the gas may need up to that much less.", "eV": {"r²SCAN+rVV10": 0.81, "CCSD(T) on a cluster": 0.68, "HSE06-D3(BJ)": 0.71, "rev-vdW-DF2": 0.77, "RPBE": 0.46, "ωB97M-V on a cluster": 0.71}, "agreement": "The slab's 3 methods with dispersion agree on the sign, and span 0.10 eV, or 12% of r²SCAN+rVV10's value. RPBE, without dispersion, has the same sign as r²SCAN+rVV10.", "zero_point_term_to_add_eV": {"r²SCAN+rVV10": -0.09}}], "rate_constants": {"about": "log₁₀ of rates in s⁻¹ over one saddle at one site, by harmonic transition-state theory. Each takes its method's energies, and r²SCAN+rVV10's quantum vibrations of the atoms that the zero-point terms cover, with those under 50 cm⁻¹ raised to that. The spread is that of the methods with dispersion. It isn't the whole error, since tunnelling, other paths, anharmonic motion and the other atoms' entropy are left out. None is given where a barrier is too low for the theory, or from a molecule that the method binds by under 3kT. They haven't been checked against measurements, and aren't rates of growth or etching.", "tables": [{"of": "From the adsorbed complex over saddle 1. The molecule can desorb instead, so this doesn't rank gases by how readily they react. The products lie above this saddle, so the whole step can be far slower. In rev-vdW-DF2 and RPBE another of the path's rises is larger, so there the step can be slower than this.", "rates": [{"celsius": 25, "log10_per_second": {"r²SCAN+rVV10": -16.8, "CCSD(T) on a cluster": -23.4, "HSE06-D3(BJ)": -21.4, "rev-vdW-DF2": -17.4, "RPBE": -26.4, "ωB97M-V on a cluster": -20.8}, "spread_in_decades": 6.6}, {"celsius": 250, "log10_per_second": {"r²SCAN+rVV10": -4.6, "CCSD(T) on a cluster": -8.4, "HSE06-D3(BJ)": -7.3, "rev-vdW-DF2": -5.0, "RPBE": -10.1, "ωB97M-V on a cluster": -6.9}, "spread_in_decades": 3.8}, {"celsius": 600, "log10_per_second": {"r²SCAN+rVV10": 1.8, "CCSD(T) on a cluster": -0.5, "HSE06-D3(BJ)": 0.2, "rev-vdW-DF2": 1.6, "RPBE": -1.5, "ωB97M-V on a cluster": 0.4}, "spread_in_decades": 2.3}]}, {"of": "Backwards from intermediate 2 over saddle 1. The molecule can desorb instead, so this doesn't rank gases by how readily they react.", "rates": [{"celsius": 25, "log10_per_second": {"r²SCAN+rVV10": 9.1, "CCSD(T) on a cluster": 6.7, "HSE06-D3(BJ)": 7.6, "rev-vdW-DF2": 10.0, "RPBE": 11.3, "ωB97M-V on a cluster": 7.5}, "spread_in_decades": 3.3}, {"celsius": 250, "log10_per_second": {"r²SCAN+rVV10": 10.8, "CCSD(T) on a cluster": 9.4, "HSE06-D3(BJ)": 9.9, "rev-vdW-DF2": 11.3, "RPBE": 12.0, "ωB97M-V on a cluster": 9.8}, "spread_in_decades": 1.9}, {"celsius": 600, "log10_per_second": {"r²SCAN+rVV10": 11.6, "CCSD(T) on a cluster": 10.8, "HSE06-D3(BJ)": 11.1, "rev-vdW-DF2": 11.9, "RPBE": 12.4, "ωB97M-V on a cluster": 11.1}, "spread_in_decades": 1.1}]}]}, "notes": ["Where two minima follow each other on the path, the saddle between them wasn't located. They can differ in conformation or in bonding."], "states": {"about": "All of these are r²SCAN+rVV10's, unless a key names another method. An atom's number is its place in the cell, and a bonded neighbour is any atom within about 1.3 times the sum of the covalent radii, which at a saddle can be a mere contact. Energies count from the surface before the step, with any arriving gas far away. An imaginary wavenumber is from DFT's curvature along a direction that the optimiser's model gave, so its size is roughly a lower limit. Stiff vibrations are the harmonic ones above 1300 cm⁻¹, of the atoms around the reacting bonds alone. A slab's gap and edges are those of the whole thin slab at its k-points, surface states and underside included, so they aren't the material's own. Where a molecule has no bound empty level, its LUMO is a state of its box. The dipole is the whole cell's, and is positive where its positive end is on top. Bader's charges are from VASP's smooth valence density, in basins that critic2 found, and in tests lay up to 0.23 e from those of our DFT code (about 6% of Si's, and 10% of H's). ", "in_order": [{"state": "the surface before the step", "is": "a minimum", "lengths_Å": {"Si71–O77": 1.61}, "stiff_vibrations_per_cm": [3405], "bonded_neighbours_Å": {"Si71": "O77 1.61, O111 1.61, O56 1.62, O65 1.63", "O77": "Si67 1.61, Si71 1.61"}, "bader_charges_e": {"Si71": 3.24, "O77": -1.63}, "gap_eV": {"r²SCAN+rVV10": 6.44, "HSE06-D3(BJ)": 7.54}, "band_edges_from_the_vacuum_eV": {"r²SCAN+rVV10": {"highest_filled": -8.5, "lowest_empty": -2.06}, "HSE06-D3(BJ)": {"highest_filled": -9.41, "lowest_empty": -1.87}}, "dipole_e_Å": -0.24, "angles_deg": {"Si71–O77–Si67": 140}}, {"state": "the first arriving gas", "is": "a molecule of HF", "lengths_Å": {"F121–H122": 0.92}, "stiff_vibrations_per_cm": [4055], "bonded_neighbours_Å": {"F121": "H122 0.92", "H122": "F121 0.92"}, "bader_charges_e": {"F121": -0.77, "H122": 0.77}, "homo_lumo_gap_eV": {"r²SCAN+rVV10": 9.72, "HSE06-D3(BJ)": 10.73}}, {"state": "the second arriving gas", "is": "a molecule of HF", "lengths_Å": {"F123–H124": 0.92}, "stiff_vibrations_per_cm": [4055], "bonded_neighbours_Å": {"F123": "H124 0.92", "H124": "F123 0.92"}, "bader_charges_e": {"F123": -0.77, "H124": 0.77}, "homo_lumo_gap_eV": {"r²SCAN+rVV10": 9.72, "HSE06-D3(BJ)": 10.73}}, {"state": "the adsorbed complex", "is": "a minimum off the path, the lowest that was found with the gas whole, which may lie at another site", "energy_eV": -1.18, "lengths_Å": {"F123–H122": 1.48, "F121–H122": 0.97, "F123–H124": 0.99, "H124–O115": 1.46, "F121–H107": 1.61}, "stiff_vibrations_per_cm": [2750, 3198, 3427], "bonded_neighbours_Å": {"H107": "O102 0.99", "O115": "H120 1.00, Si75 1.63", "F121": "H122 0.97", "H122": "F121 0.97", "F123": "H124 0.99", "H124": "F123 0.99"}, "bader_charges_e": {"H107": 0.71, "O115": -1.5, "F121": -0.79, "H122": 0.77, "F123": -0.8, "H124": 0.78, "sum over the atoms from the gas": -0.04}, "gap_eV": {"r²SCAN+rVV10": 6.4, "HSE06-D3(BJ)": 7.5}, "dipole_e_Å": -0.44}, {"state": "the path's start", "is": "a minimum", "energy_eV": -0.78, "lengths_Å": {"Si71–F121": 3.68, "F123–H122": 1.64, "O77–H124": 1.67, "F121–H122": 0.95, "F123–H124": 0.95, "Si71–O77": 1.64}}, {"state": "saddle 1", "is": "a saddle", "energy_eV": 0.55, "lengths_Å": {"Si71–F121": 1.92, "F123–H122": 1.04, "O77–H124": 1.07, "F121–H122": 1.31, "F123–H124": 1.37, "Si71–O77": 1.76}, "angles_deg": {"H122–F121–Si71": 104, "O77–Si71–F121": 81, "F121–H122–F123": 154, "H124–F123–H122": 85, "F123–H124–O77": 160, "Si71–O77–H124": 104}, "imaginary_wavenumber_per_cm": 249, "stiff_vibrations_per_cm": [1492, 1916, 2424, 3391], "bonded_neighbours_Å": {"Si71": "O65 1.64, O111 1.64, O56 1.68, O77 1.76, F121 1.92", "O77": "H124 1.07, Si67 1.70, Si71 1.76", "F121": "Si71 1.92", "H122": "F123 1.04", "F123": "H122 1.04", "H124": "O77 1.07"}, "bader_charges_e": {"Si71": 3.25, "O77": -1.57, "F121": -0.83, "H122": 0.76, "F123": -0.77, "H124": 0.7}, "gap_eV": {"r²SCAN+rVV10": 5.86, "HSE06-D3(BJ)": 7.01}, "dipole_e_Å": -0.33}, {"state": "intermediate 1", "is": "a minimum", "energy_eV": 0.54, "lengths_Å": {"Si71–F121": 1.81, "F123–H122": 0.98, "O77–H124": 1.03, "F121–H122": 1.49, "F123–H124": 1.53, "Si71–O77": 1.79}}, {"state": "intermediate 2", "is": "a minimum", "energy_eV": 0.28, "lengths_Å": {"Si71–F121": 1.71, "F123–H122": 0.99, "O77–H124": 1.0, "F121–H122": 3.07, "F123–H124": 3.37, "Si71–O77": 1.83}, "stiff_vibrations_per_cm": [2737, 3160, 3284], "bonded_neighbours_Å": {"Si71": "O65 1.64, O111 1.66, O56 1.70, O77 1.83, F121 1.71", "O77": "H124 1.00, Si67 1.70, Si71 1.83", "F121": "Si71 1.71", "H122": "F123 0.99", "F123": "H122 0.99", "H124": "O77 1.00"}, "bader_charges_e": {"Si71": 3.26, "O77": -1.54, "F121": -0.86, "H122": 0.75, "F123": -0.79, "H124": 0.7}, "gap_eV": {"r²SCAN+rVV10": 6.1, "HSE06-D3(BJ)": 7.21}, "dipole_e_Å": -0.26}, {"state": "saddle 2", "is": "a saddle", "energy_eV": 0.54, "lengths_Å": {"Si71–F121": 1.62, "F123–H122": 0.99, "O77–H124": 0.97, "F121–H122": 2.44, "F123–H124": 3.79, "Si71–O77": 2.29}, "angles_deg": {"H122–F121–Si71": 74, "O77–Si71–F121": 69, "F121–H122–F123": 111, "H124–F123–H122": 73, "F123–H124–O77": 124, "Si71–O77–H124": 90}, "stiff_vibrations_per_cm": [2786, 3307, 3627], "bonded_neighbours_Å": {"Si71": "F121 1.62, O111 1.64, O65 1.64, O56 1.64", "O77": "H124 0.97, Si67 1.63", "F121": "Si71 1.62", "H122": "F123 0.99", "F123": "H122 0.99", "H124": "O77 0.97"}, "bader_charges_e": {"Si71": 3.25, "O77": -1.47, "F121": -0.84, "H122": 0.76, "F123": -0.81, "H124": 0.66}, "gap_eV": {"r²SCAN+rVV10": 6.42, "HSE06-D3(BJ)": 7.55}, "dipole_e_Å": -0.41}, {"state": "the path's end", "is": "a minimum", "energy_eV": 0.51, "lengths_Å": {"Si71–F121": 1.6, "F123–H122": 0.98, "O77–H124": 0.96, "F121–H122": 2.51, "F123–H124": 3.62, "Si71–O77": 2.76}, "stiff_vibrations_per_cm": [2944, 3135, 3743], "bonded_neighbours_Å": {"Si71": "F121 1.60, O111 1.62, O56 1.62, O65 1.62", "O77": "H124 0.96, Si67 1.62", "F121": "Si71 1.60", "H122": "F123 0.98", "F123": "H122 0.98", "H124": "O77 0.96"}, "bader_charges_e": {"Si71": 3.25, "O77": -1.48, "F121": -0.85, "H122": 0.8, "F123": -0.83, "H124": 0.67}, "gap_eV": {"r²SCAN+rVV10": 6.39, "HSE06-D3(BJ)": 7.51}, "dipole_e_Å": -0.38}, {"state": "the surface after the step", "is": "a minimum", "lengths_Å": {"Si71–F121": 1.61, "O77–H124": 0.96, "Si71–O77": 3.05}, "stiff_vibrations_per_cm": [3302, 3716], "bonded_neighbours_Å": {"Si71": "O111 1.58, O56 1.62, O65 1.62, F121 1.61", "O77": "H124 0.96, Si67 1.63", "F121": "Si71 1.61", "H124": "O77 0.96"}, "bader_charges_e": {"Si71": 3.25, "O77": -1.5, "F121": -0.85, "H124": 0.71}, "gap_eV": {"r²SCAN+rVV10": 6.39, "HSE06-D3(BJ)": 7.52}, "band_edges_from_the_vacuum_eV": {"r²SCAN+rVV10": {"highest_filled": -8.36, "lowest_empty": -1.97}, "HSE06-D3(BJ)": {"highest_filled": -9.29, "lowest_empty": -1.78}}, "dipole_e_Å": -0.16}, {"state": "the leaving gas", "is": "a molecule of HF", "lengths_Å": {"F123–H122": 0.92}, "stiff_vibrations_per_cm": [4054], "bonded_neighbours_Å": {"H122": "F123 0.92", "F123": "H122 0.92"}, "bader_charges_e": {"H122": 0.76, "F123": -0.76}, "homo_lumo_gap_eV": {"r²SCAN+rVV10": 9.72, "HSE06-D3(BJ)": 10.73}}]}, "structures": {"about": "Positions in Å of the reacting groups and the atoms that hold them, with the vacuum along +z. The minima and saddles are r²SCAN+rVV10's. The slab is periodic in its plane, so two bonded atoms may be printed a cell apart.", "the path's start": "O56 4.58 10.89 12.42; O65 2.63 9.33 13.34; Si67 5.31 7.25 13.50; Si71 4.06 10.02 13.67; O77 5.10 8.80 13.98; O111 4.14 10.91 15.02; F121 3.47 7.76 16.52; H122 4.25 8.25 16.75; F123 5.73 8.92 16.51; H124 5.61 8.96 15.57", "saddle 1": "O56 4.62 10.81 12.47; O65 2.68 9.44 13.15; Si67 5.36 7.18 13.40; Si71 4.05 10.01 13.83; O77 5.34 8.80 13.90; O111 4.49 11.12 14.95; F121 3.44 9.01 15.36; H122 4.51 8.92 16.12; F123 5.52 8.81 16.30; H124 5.63 8.79 14.93", "saddle 2": "O56 4.76 11.01 12.67; O65 2.79 9.37 13.39; Si67 5.55 7.10 13.21; Si71 4.05 10.25 13.94; O77 5.63 8.73 13.30; O111 3.60 11.47 14.94; F121 4.69 9.50 15.23; H122 4.81 11.88 15.74; F123 5.69 12.12 16.10; H124 6.20 8.99 14.04", "the path's end": "O56 4.64 10.94 12.62; O65 2.62 9.43 13.39; Si67 5.65 7.12 13.27; Si71 3.86 10.34 13.90; O77 5.98 8.71 13.23; O111 3.53 11.50 14.97; F121 4.59 9.43 15.00; H122 4.77 11.79 15.83; F123 5.64 11.96 16.24; H124 6.22 9.11 14.07"}, "run_times": ["search for the lowest product with the learned potential PET-MAD and D3(BJ), 2 runs (122 to 124 atoms): 672 to 803 s each on 16 vCPUs (AMD EPYC).", "search for the step's paths with the learned potential PET-MAD and D3(BJ) (124 atoms): 7,503 s on 16 vCPUs (AMD EPYC).", "starts for a second search with the learned potential PET-MAD and D3(BJ) (124 atoms): 474 s on 8 vCPUs (AMD EPYC).", "searches for saddles and their ends with a learned potential, and not DFT (124 atoms): 105 s on one shared H100.", "first guesses at the step's saddles with the learned potential PET-MAD and D3(BJ) (122 atoms): 559 s on 16 vCPUs (AMD EPYC).", "relaxations with a learned potential, and not DFT (122 atoms): 30 s on one shared H100.", "checks of the proposed structures with the learned potential PET-MAD and D3(BJ) (122 atoms): 24 s on 8 vCPUs (AMD EPYC).", "search for adsorbed complexes with the learned potential PET-MAD and D3(BJ), 2 runs (124 atoms): 620 to 813 s each on 16 vCPUs (AMD EPYC, Intel Xeon).", "single points of a molecule or a capped cluster in HSE06-D3(BJ), ωB97M-V, r²SCAN+rVV10, in a triple-zeta basis, in PySCF, 9 runs (2 to 16 atoms): 8 to 128 s each on 8 vCPUs (AMD EPYC).", "CCSD(T) of a molecule or a capped cluster in a triple-zeta basis, with MP2 in a quadruple-zeta one, in PySCF, 3 runs (2 to 12 atoms): 4 to 125 s each on 8 vCPUs (AMD EPYC).", "CCSD(T) of a molecule or a capped cluster in a triple-zeta basis, with MP2 in a quadruple-zeta one, in PySCF, 6 runs (14 to 16 atoms): 200 to 457 s each on 16 vCPUs (AMD EPYC, Intel Xeon)."]}